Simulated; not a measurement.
{"material": "amorphous In₀.₆Al₀.₄O₁.₅ on GaN", "family": "amorphous insulators on GaN and silicon carbide", "design": {"channel": "GaN", "host": "In", "guest": "Al", "share": 0.4, "nitrogen": 0}, "what": "one periodic stack of amorphous In₀.₆Al₀.₄O₁.₅ and GaN(0001), with two interfaces", "formula": "Al20Ga120In30H18N120O84", "method": "Quenched from the melt with the learned potential PET-MAD, and partly relaxed in r²SCAN with the channel's inner planes held. The barriers use this stack's line-up, HSE06 edges for the channel, and dielectric-dependent PBE0 edges for the vibrating glass. The channel is two mirrored halves, whose backs are capped with hydrogen and face each other across a gap.", "check_against_measurements": {"summary": "Barriers for holes were compared with 18 photoemission values from three groups, mostly of simple oxides on GaN. A change of insulator within one group's values was 0.63 eV off, against 1.03 eV for predicting no change, but among the metal oxides alone it was hardly better than predicting no change. Barriers for electrons failed the same check (1.6 eV off, no better than no change), and oxynitrides, the interface's own dipole and the other properties are unchecked.", "properties": {"barrier for holes": {"bar": "missed, with an error in a change of 0.63 eV, where 0.5 was allowed and predicting no change gives 1.03", "least_change_taken_as_resolved": "0.65 eV"}}, "failed": {"barrier for electrons": "an error in a change of 1.63 eV, against a bar of 0.50 and 1.60 for predicting no change"}}, "known_limit": "Against 12 measured cases on GaN and SiC, ten of this method's conduction edges were within about 0.8 eV, as often high as low. MgO's was about 3 eV too low, and that of an oxide of Al and Ti 1.5 eV too high. So a change in the barrier for electrons between insulators was no better than predicting none.", "caveats": ["By our own rule, a cell is partly crystallised if its cations' strongest Bragg peak is over half a perfect crystal's. Glassy ones have 0.15 to 0.4 of it, and some lie between.", "The hybrid's gaps of these glasses can miss those of real films by about 2 eV either way. Silica's is 9.9 eV against a measured 8.9 (Afanas'ev and Stesmans, 2000), and MgO's barriers on GaN are 2.3 eV for holes and 0.1 for electrons, against a measured 1.2 and 2.8 (Supardan and colleagues, 2019)."], "quench_ps": 13.8, "partly_crystallised": false, "strongest_bragg_peak_of_the_cations": 0.459, "barriers_ev": {"electrons": -0.218, "holes": 0.963}, "r2scan_gap_at_one_k_point_ev": 2.036, "largest_force_left_ev_angstrom": 0.188, "structure_from_learned_potential": {"lattice_angstrom": [[9.567, 5.524, 0.0], [-9.567, 5.524, 0.0], [0.0, 0.0, 46.653]], "sites_fractional": [["Ga", 0.9984, 0.4979, 0.6033], ["Ga", 0.1667, 0.8288, 0.6014], ["Ga", 0.9957, 0.9896, 0.6019], ["Ga", 0.1626, 0.3266, 0.5995], ["Ga", 0.3311, 0.662, 0.602], ["Ga", 0.331, 0.1601, 0.6016], ["Ga", 0.497, 0.4942, 0.5995], ["Ga", 0.6667, 0.8282, 0.6018], ["Ga", 0.4989, 0.9968, 0.6009], ["Ga", 0.6687, 0.3335, 0.6026], ["Ga", 0.8318, 0.6625, 0.5999], ["Ga", 0.8303, 0.1631, 0.602], ["N", 0.1649, 0.6617, 0.5881], ["N", 0.332, 0.9942, 0.5874], ["N", 0.1627, 0.1591, 0.5876], ["N", 0.3298, 0.4953, 0.5871], ["N", 0.4995, 0.8295, 0.5882], ["N", 0.4989, 0.3269, 0.5879], ["N", 0.6655, 0.6625, 0.587], ["N", 0.8323, 0.9966, 0.5883], ["N", 0.6645, 0.1645, 0.5879], ["N", 0.8343, 0.4977, 0.5875], ["N", 0.9997, 0.8274, 0.587], ["N", 0.9969, 0.3313, 0.588], ["Ga", 0.166, 0.6656, 0.5463], ["Ga", 0.3332, 0.9991, 0.5458], ["Ga", 0.1662, 0.1652, 0.5459], ["Ga", 0.3328, 0.4999, 0.5455], ["Ga", 0.4998, 0.8327, 0.5462], ["Ga", 0.5001, 0.332, 0.546], ["Ga", 0.6668, 0.6666, 0.5455], ["Ga", 0.8334, 0.9998, 0.5463], ["Ga", 0.6665, 0.1667, 0.5461], ["Ga", 0.8336, 0.4994, 0.5459], ["Ga", 0.0003, 0.8328, 0.5456], ["Ga", 0.9992, 0.3335, 0.5461], ["N", 0.0, 0.5, 0.532], ["N", 0.1667, 0.8333, 0.532], ["N", 0.0, 0.0, 0.532], ["N", 0.1667, 0.3333, 0.532], ["N", 0.3333, 0.6667, 0.532], ["N", 0.3333, 0.1667, 0.532], ["N", 0.5, 0.5, 0.532], ["N", 0.6667, 0.8333, 0.532], ["N", 0.5, 0.0, 0.532], ["N", 0.6667, 0.3333, 0.532], ["N", 0.8333, 0.6667, 0.532], ["N", 0.8333, 0.1667, 0.532], ["Ga", 0.0, 0.5, 0.4901], ["Ga", 0.1667, 0.8333, 0.4901], ["Ga", 0.0, 0.0, 0.4901], ["Ga", 0.1667, 0.3333, 0.4901], ["Ga", 0.3333, 0.6667, 0.4901], ["Ga", 0.3333, 0.1667, 0.4901], ["Ga", 0.5, 0.5, 0.4901], ["Ga", 0.6667, 0.8333, 0.4901], ["Ga", 0.5, 0.0, 0.4901], ["Ga", 0.6667, 0.3333, 0.4901], ["Ga", 0.8333, 0.6667, 0.4901], ["Ga", 0.8333, 0.1667, 0.4901], ["N", 0.1667, 0.6667, 0.4763], ["N", 0.3333, 1.0, 0.4763], ["N", 0.1667, 0.1667, 0.4763], ["N", 0.3333, 0.5, 0.4763], ["N", 0.5, 0.8333, 0.4763], ["N", 0.5, 0.3333, 0.4763], ["N", 0.6667, 0.6667, 0.4763], ["N", 0.8333, 1.0, 0.4763], ["N", 0.6667, 0.1667, 0.4763], ["N", 0.8333, 0.5, 0.4763], ["N", 0.0, 0.8333, 0.4763], ["N", 1.0, 0.3333, 0.4763], ["Ga", 0.1667, 0.6667, 0.4344], ["Ga", 0.3333, 1.0, 0.4344], ["Ga", 0.1667, 0.1667, 0.4344], ["Ga", 0.3333, 0.5, 0.4344], ["Ga", 0.5, 0.8333, 0.4344], ["Ga", 0.5, 0.3333, 0.4344], ["Ga", 0.6667, 0.6667, 0.4344], ["Ga", 0.8333, 1.0, 0.4344], ["Ga", 0.6667, 0.1667, 0.4344], ["Ga", 0.8333, 0.5, 0.4344], ["Ga", 0.0, 0.8333, 0.4344], ["Ga", 1.0, 0.3333, 0.4344], ["N", 0.0, 0.5, 0.4207], ["N", 0.1667, 0.8333, 0.4207], ["N", 0.0, 0.0, 0.4207], ["N", 0.1667, 0.3333, 0.4207], ["N", 0.3333, 0.6667, 0.4207], ["N", 0.3333, 0.1667, 0.4207], ["N", 0.5, 0.5, 0.4207], ["N", 0.6667, 0.8333, 0.4207], ["N", 0.5, 0.0, 0.4207], ["N", 0.6667, 0.3333, 0.4207], ["N", 0.8333, 0.6667, 0.4207], ["N", 0.8333, 0.1667, 0.4207], ["Ga", 0.0, 0.5, 0.3787], ["Ga", 0.1667, 0.8333, 0.3787], ["Ga", 0.0, 0.0, 0.3787], ["Ga", 0.1667, 0.3333, 0.3787], ["Ga", 0.3333, 0.6667, 0.3787], ["Ga", 0.3333, 0.1667, 0.3787], ["Ga", 0.5, 0.5, 0.3787], ["Ga", 0.6667, 0.8333, 0.3787], ["Ga", 0.5, 0.0, 0.3787], ["Ga", 0.6667, 0.3333, 0.3787], ["Ga", 0.8333, 0.6667, 0.3787], ["Ga", 0.8333, 0.1667, 0.3787], ["N", 0.1667, 0.6667, 0.365], ["N", 0.3333, 1.0, 0.365], ["N", 0.1667, 0.1667, 0.365], ["N", 0.3333, 0.5, 0.365], ["N", 0.5, 0.8333, 0.365], ["N", 0.5, 0.3333, 0.365], ["N", 0.6667, 0.6667, 0.365], ["N", 0.8333, 1.0, 0.365], ["N", 0.6667, 0.1667, 0.365], ["N", 0.8333, 0.5, 0.365], ["N", 0.0, 0.8333, 0.365], ["N", 1.0, 0.3333, 0.365], ["H", 0.3333, 1.0, 0.3431], ["H", 0.1667, 0.1667, 0.3431], ["H", 0.3333, 0.5, 0.3431], ["H", 0.5, 0.8333, 0.3431], ["H", 0.6667, 0.6667, 0.3431], ["H", 0.6667, 0.1667, 0.3431], ["H", 0.8333, 0.5, 0.3431], ["H", 0.0, 0.8333, 0.3431], ["H", 1.0, 0.3333, 0.3431], ["Ga", 0.0033, 0.5037, 0.9997], ["Ga", 0.1715, 0.8365, 0.9983], ["Ga", 0.0014, 0.0015, 0.9989], ["Ga", 0.1688, 0.3391, 0.0012], ["Ga", 0.3356, 0.6697, 0.9978], ["Ga", 0.3376, 0.1707, 0.0023], ["Ga", 0.5034, 0.502, 0.0015], ["Ga", 0.6683, 0.8338, 0.0024], ["Ga", 0.5032, 0.0008, 0.998], ["Ga", 0.6697, 0.3342, 0.0011], ["Ga", 0.8374, 0.668, 0.0019], ["Ga", 0.8349, 0.1703, 0.0003], ["N", 0.1696, 0.6697, 0.0134], ["N", 0.3372, 0.0024, 0.0128], ["N", 0.1676, 0.169, 0.0138], ["N", 0.3373, 0.5045, 0.0135], ["N", 0.5004, 0.834, 0.0136], ["N", 0.5042, 0.3362, 0.0149], ["N", 0.6696, 0.6675, 0.0151], ["N", 0.8369, 0.0033, 0.0135], ["N", 0.6661, 0.1661, 0.014], ["N", 0.8361, 0.5005, 0.0143], ["N", 0.0051, 0.8377, 0.0132], ["N", 0.0014, 0.3364, 0.0139], ["Ga", 0.1674, 0.6672, 0.055], ["Ga", 0.334, 0.9994, 0.0551], ["Ga", 0.1663, 0.1667, 0.0556], ["Ga", 0.3341, 0.5015, 0.0555], ["Ga", 0.4992, 0.8333, 0.0553], ["Ga", 0.5009, 0.3338, 0.0563], ["Ga", 0.6671, 0.6666, 0.0563], ["Ga", 0.8345, 0.0009, 0.0555], ["Ga", 0.6659, 0.1659, 0.0555], ["Ga", 0.834, 0.4998, 0.0559], ["Ga", 0.0016, 0.8347, 0.0552], ["Ga", 0.0, 0.3339, 0.0557], ["N", 0.0, 0.5, 0.0694], ["N", 0.1667, 0.8333, 0.0694], ["N", 0.0, 0.0, 0.0694], ["N", 0.1667, 0.3333, 0.0694], ["N", 0.3333, 0.6667, 0.0694], ["N", 0.3333, 0.1667, 0.0694], ["N", 0.5, 0.5, 0.0694], ["N", 0.6667, 0.8333, 0.0694], ["N", 0.5, 0.0, 0.0694], ["N", 0.6667, 0.3333, 0.0694], ["N", 0.8333, 0.6667, 0.0694], ["N", 0.8333, 0.1667, 0.0694], ["Ga", 0.0, 0.5, 0.1113], ["Ga", 0.1667, 0.8333, 0.1113], ["Ga", 0.0, 0.0, 0.1113], ["Ga", 0.1667, 0.3333, 0.1113], ["Ga", 0.3333, 0.6667, 0.1113], ["Ga", 0.3333, 0.1667, 0.1113], ["Ga", 0.5, 0.5, 0.1113], ["Ga", 0.6667, 0.8333, 0.1113], ["Ga", 0.5, 0.0, 0.1113], ["Ga", 0.6667, 0.3333, 0.1113], ["Ga", 0.8333, 0.6667, 0.1113], ["Ga", 0.8333, 0.1667, 0.1113], ["N", 0.1667, 0.6667, 0.1251], ["N", 0.3333, 1.0, 0.1251], ["N", 0.1667, 0.1667, 0.1251], ["N", 0.3333, 0.5, 0.1251], ["N", 0.5, 0.8333, 0.1251], ["N", 0.5, 0.3333, 0.1251], ["N", 0.6667, 0.6667, 0.1251], ["N", 0.8333, 1.0, 0.1251], ["N", 0.6667, 0.1667, 0.1251], ["N", 0.8333, 0.5, 0.1251], ["N", 0.0, 0.8333, 0.1251], ["N", 1.0, 0.3333, 0.1251], ["Ga", 0.1667, 0.6667, 0.167], ["Ga", 0.3333, 1.0, 0.167], ["Ga", 0.1667, 0.1667, 0.167], ["Ga", 0.3333, 0.5, 0.167], ["Ga", 0.5, 0.8333, 0.167], ["Ga", 0.5, 0.3333, 0.167], ["Ga", 0.6667, 0.6667, 0.167], ["Ga", 0.8333, 1.0, 0.167], ["Ga", 0.6667, 0.1667, 0.167], ["Ga", 0.8333, 0.5, 0.167], ["Ga", 0.0, 0.8333, 0.167], ["Ga", 1.0, 0.3333, 0.167], ["N", 0.0, 0.5, 0.1807], ["N", 0.1667, 0.8333, 0.1807], ["N", 0.0, 0.0, 0.1807], ["N", 0.1667, 0.3333, 0.1807], ["N", 0.3333, 0.6667, 0.1807], ["N", 0.3333, 0.1667, 0.1807], ["N", 0.5, 0.5, 0.1807], ["N", 0.6667, 0.8333, 0.1807], ["N", 0.5, 0.0, 0.1807], ["N", 0.6667, 0.3333, 0.1807], ["N", 0.8333, 0.6667, 0.1807], ["N", 0.8333, 0.1667, 0.1807], ["Ga", 0.0, 0.5, 0.2227], ["Ga", 0.1667, 0.8333, 0.2227], ["Ga", 0.0, 0.0, 0.2227], ["Ga", 0.1667, 0.3333, 0.2227], ["Ga", 0.3333, 0.6667, 0.2227], ["Ga", 0.3333, 0.1667, 0.2227], ["Ga", 0.5, 0.5, 0.2227], ["Ga", 0.6667, 0.8333, 0.2227], ["Ga", 0.5, 0.0, 0.2227], ["Ga", 0.6667, 0.3333, 0.2227], ["Ga", 0.8333, 0.6667, 0.2227], ["Ga", 0.8333, 0.1667, 0.2227], ["N", 0.1667, 0.6667, 0.2364], ["N", 0.3333, 1.0, 0.2364], ["N", 0.1667, 0.1667, 0.2364], ["N", 0.3333, 0.5, 0.2364], ["N", 0.5, 0.8333, 0.2364], ["N", 0.5, 0.3333, 0.2364], ["N", 0.6667, 0.6667, 0.2364], ["N", 0.8333, 1.0, 0.2364], ["N", 0.6667, 0.1667, 0.2364], ["N", 0.8333, 0.5, 0.2364], ["N", 0.0, 0.8333, 0.2364], ["N", 1.0, 0.3333, 0.2364], ["H", 0.3333, 1.0, 0.2583], ["H", 0.1667, 0.1667, 0.2583], ["H", 0.3333, 0.5, 0.2583], ["H", 0.5, 0.8333, 0.2583], ["H", 0.6667, 0.6667, 0.2583], ["H", 0.6667, 0.1667, 0.2583], ["H", 0.8333, 0.5, 0.2583], ["H", 0.0, 0.8333, 0.2583], ["H", 1.0, 0.3333, 0.2583], ["O", 0.0347, 0.037, 0.9594], ["In", 0.4476, 0.1273, 0.8188], ["In", 0.3285, 0.9856, 0.6683], ["O", 0.177, 0.8383, 0.9588], ["O", 0.3288, 0.6577, 0.6415], ["O", 0.5295, 0.8668, 0.9077], ["O", 0.3974, 0.6493, 0.8545], ["O", 0.8492, 0.5148, 0.9076], ["O", 0.1909, 0.0405, 0.8614], ["O", 0.5031, 0.3316, 0.7339], ["O", 0.3246, 0.6634, 0.9585], ["O", 0.8233, 0.166, 0.6412], ["In", 0.1705, 0.3132, 0.7231], ["O", 0.0185, 0.1605, 0.6917], ["In", 0.8183, 0.0632, 0.7212], ["O", 0.4458, 0.0967, 0.7684], ["O", 0.4731, 0.839, 0.8007], ["In", 0.6903, 0.4778, 0.7532], ["O", 0.6816, 0.6839, 0.9131], ["In", 0.6541, 0.6386, 0.6628], ["Al", 0.427, 0.6812, 0.8182], ["O", 0.2704, 0.7205, 0.7506], ["O", 0.6522, 0.2138, 0.804], ["In", 0.0843, 0.9711, 0.73], ["O", 0.9369, 0.1018, 0.8491], ["In", 0.9981, 0.6882, 0.936], ["O", 0.6778, 0.8186, 0.9632], ["Al", 0.9925, 0.003, 0.9203], ["In", 0.6627, 0.1729, 0.6666], ["In", 0.3032, 0.8665, 0.7824], ["O", 0.4916, 0.489, 0.6385], ["In", 0.3315, 0.4844, 0.6625], ["In", 0.178, 0.4941, 0.9326], ["O", 0.1136, 0.4549, 0.8506], ["O", 0.6628, 0.0247, 0.7564], ["Al", 0.6154, 0.8743, 0.7779], ["In", 0.568, 0.4748, 0.8262], ["O", 0.9954, 0.955, 0.6408], ["O", 0.5024, 0.4177, 0.7813], ["O", 0.826, 0.3602, 0.8553], ["O", 0.4897, 0.1673, 0.6872], ["In", 0.1531, 0.1383, 0.6629], ["O", 0.8789, 0.6494, 0.7586], ["O", 0.992, 0.4952, 0.6438], ["O", 0.1243, 0.9501, 0.6868], ["O", 0.3237, 0.5067, 0.9014], ["O", 0.4978, 0.6596, 0.6889], ["O", 0.9086, 0.9741, 0.7475], ["Al", 0.2679, 0.4749, 0.8653], ["O", 0.0509, 0.1929, 0.7945], ["O", 0.66, 0.5409, 0.8662], ["O", 0.3331, 0.4805, 0.7433], ["Al", 0.2158, 0.8948, 0.86], ["O", 0.2233, 0.1723, 0.7431], ["O", 0.7622, 0.9472, 0.8015], ["In", 0.8393, 0.7268, 0.8785], ["Al", 0.7669, 0.9623, 0.84], ["O", 0.3483, 0.2157, 0.9629], ["O", 0.1555, 0.3131, 0.6395], ["In", 0.8253, 0.3372, 0.9367], ["O", 0.6628, 0.8107, 0.6413], ["O", 0.9875, 0.3619, 0.907], ["O", 0.1581, 0.8174, 0.6416], ["In", 0.3908, 0.6788, 0.7251], ["O", 0.9599, 0.2661, 0.7352], ["Al", 0.5448, 0.0052, 0.8842], ["O", 0.5572, 0.6416, 0.8081], ["Al", 0.7984, 0.3689, 0.8173], ["O", 0.6583, 0.0215, 0.8563], ["O", 0.7018, 0.3536, 0.6414], ["O", 0.8325, 0.673, 0.9625], ["O", 0.3297, 0.3183, 0.6877], ["O", 0.5385, 0.5063, 0.9616], ["O", 0.8184, 0.1731, 0.9613], ["Al", 0.4448, 0.5468, 0.7743], ["O", 0.9963, 0.5038, 0.96], ["O", 0.0227, 0.5465, 0.7271], ["In", 0.3372, 0.8334, 0.9322], ["Al", 0.9306, 0.0173, 0.7848], ["In", 0.3274, 0.2241, 0.8829], ["Al", 0.494, 0.3248, 0.6963], ["In", 0.5148, 0.8357, 0.6648], ["O", 0.8394, 0.353, 0.6892], ["O", 0.5514, 0.7212, 0.7565], ["O", 0.4985, 0.9957, 0.6413], ["O", 0.5032, 0.2709, 0.8517], ["O", 0.3085, 0.178, 0.8003], ["O", 0.3611, 0.9481, 0.8861], ["In", 0.0972, 0.3993, 0.8043], ["In", 0.8672, 0.1907, 0.8792], ["O", 0.7264, 0.8118, 0.8596], ["O", 0.3108, 0.1306, 0.6402], ["O", 0.1613, 0.1565, 0.9136], ["O", 0.9228, 0.3887, 0.7934], ["O", 0.6738, 0.1713, 0.9026], ["In", 0.9899, 0.312, 0.665], ["Al", 0.3803, 0.2294, 0.7637], ["O", 0.1029, 0.6809, 0.7923], ["O", 0.6647, 0.0087, 0.6913], ["O", 0.1753, 0.3397, 0.9613], ["O", 0.1545, 0.6625, 0.9114], ["Al", 0.5125, 0.3426, 0.9476], ["Al", 0.1896, 0.1971, 0.9498], ["In", 0.1418, 0.6426, 0.6769], ["O", 0.3358, 0.8119, 0.6897], ["O", 0.963, 0.6623, 0.6818], ["Al", 0.8936, 0.3763, 0.7269], ["O", 0.6553, 0.3309, 0.9612], ["O", 0.2824, 0.3339, 0.852], ["O", 0.8369, 0.6639, 0.6405], ["Al", 0.0064, 0.8112, 0.6584], ["O", 0.9938, 0.9241, 0.8055], ["O", 0.1704, 0.4705, 0.6895], ["Al", 0.8257, 0.4939, 0.6657], ["In", 0.1371, 0.1306, 0.8278], ["In", 0.9417, 0.7164, 0.8017], ["O", 0.8565, 0.034, 0.9112], ["In", 0.0148, 0.5386, 0.8756], ["Al", 0.6317, 0.1606, 0.7667], ["O", 0.7692, 0.5135, 0.8126], ["O", 0.5062, 0.9815, 0.9587], ["O", 0.6647, 0.4812, 0.6867], ["O", 0.4954, 0.3142, 0.9111], ["O", 0.3045, 0.5325, 0.7986], ["Al", 0.6815, 0.671, 0.9493], ["In", 0.5417, 0.696, 0.8872], ["Al", 0.0793, 0.6732, 0.753], ["In", 0.6886, 0.987, 0.9391], ["O", 0.7356, 0.3129, 0.7465], ["In", 0.6674, 0.3656, 0.8825], ["O", 0.0401, 0.7355, 0.8595], ["O", 0.1438, 0.8584, 0.7524], ["O", 0.9789, 0.8435, 0.911], ["O", 0.3065, 0.921, 0.8271]]}, "structure_after_r2scan": {"lattice_angstrom": [[9.567, 5.524, 0.0], [-9.567, 5.524, 0.0], [0.0, 0.0, 46.653]], "sites_fractional": [["Ga", 0.9982, 0.4966, 0.6021], ["Ga", 0.167, 0.8298, 0.6006], ["Ga", 0.9965, 0.9905, 0.602], ["Ga", 0.163, 0.3271, 0.5997], ["Ga", 0.3317, 0.6624, 0.6012], ["Ga", 0.3312, 0.1605, 0.6017], ["Ga", 0.4977, 0.4949, 0.5996], ["Ga", 0.6672, 0.8286, 0.6018], ["Ga", 0.4995, 0.998, 0.6008], ["Ga", 0.6698, 0.3347, 0.6026], ["Ga", 0.8321, 0.6632, 0.6003], ["Ga", 0.831, 0.1639, 0.602], ["N", 0.1653, 0.6625, 0.5877], ["N", 0.3327, 0.9954, 0.5873], ["N", 0.1634, 0.1598, 0.5878], ["N", 0.3303, 0.4955, 0.5871], ["N", 0.5003, 0.8304, 0.5881], ["N", 0.4994, 0.3275, 0.5881], ["N", 0.6661, 0.663, 0.5871], ["N", 0.8329, 0.9971, 0.5884], ["N", 0.6653, 0.1655, 0.588], ["N", 0.8344, 0.4989, 0.5874], ["N", 0.9996, 0.8279, 0.587], ["N", 0.9975, 0.3306, 0.5876], ["Ga", 0.1662, 0.6659, 0.546], ["Ga", 0.3334, 0.9996, 0.5457], ["Ga", 0.1662, 0.1653, 0.546], ["Ga", 0.3328, 0.4997, 0.5455], ["Ga", 0.5003, 0.8331, 0.5461], ["Ga", 0.5002, 0.332, 0.5461], ["Ga", 0.667, 0.6667, 0.5455], ["Ga", 0.8335, 1.0, 0.5463], ["Ga", 0.6667, 0.167, 0.5462], ["Ga", 0.8336, 0.4998, 0.5458], ["Ga", 0.0, 0.8328, 0.5456], ["Ga", 0.9993, 0.3332, 0.5459], ["N", 0.0, 0.5, 0.532], ["N", 0.1667, 0.8333, 0.532], ["N", 0.0, 0.0, 0.532], ["N", 0.1667, 0.3333, 0.532], ["N", 0.3333, 0.6667, 0.532], ["N", 0.3333, 0.1667, 0.532], ["N", 0.5, 0.5, 0.532], ["N", 0.6667, 0.8333, 0.532], ["N", 0.5, 0.0, 0.532], ["N", 0.6667, 0.3333, 0.532], ["N", 0.8333, 0.6667, 0.532], ["N", 0.8333, 0.1667, 0.532], ["Ga", 0.0, 0.5, 0.4901], ["Ga", 0.1667, 0.8333, 0.4901], ["Ga", 0.0, 0.0, 0.4901], ["Ga", 0.1667, 0.3333, 0.4901], ["Ga", 0.3333, 0.6667, 0.4901], ["Ga", 0.3333, 0.1667, 0.4901], ["Ga", 0.5, 0.5, 0.4901], ["Ga", 0.6667, 0.8333, 0.4901], ["Ga", 0.5, 0.0, 0.4901], ["Ga", 0.6667, 0.3333, 0.4901], ["Ga", 0.8333, 0.6667, 0.4901], ["Ga", 0.8333, 0.1667, 0.4901], ["N", 0.1667, 0.6667, 0.4763], ["N", 0.3333, 1.0, 0.4763], ["N", 0.1667, 0.1667, 0.4763], ["N", 0.3333, 0.5, 0.4763], ["N", 0.5, 0.8333, 0.4763], ["N", 0.5, 0.3333, 0.4763], ["N", 0.6667, 0.6667, 0.4763], ["N", 0.8333, 1.0, 0.4763], ["N", 0.6667, 0.1667, 0.4763], ["N", 0.8333, 0.5, 0.4763], ["N", 0.0, 0.8333, 0.4763], ["N", 1.0, 0.3333, 0.4763], ["Ga", 0.1667, 0.6667, 0.4344], ["Ga", 0.3333, 1.0, 0.4344], ["Ga", 0.1667, 0.1667, 0.4344], ["Ga", 0.3333, 0.5, 0.4344], ["Ga", 0.5, 0.8333, 0.4344], ["Ga", 0.5, 0.3333, 0.4344], ["Ga", 0.6667, 0.6667, 0.4344], ["Ga", 0.8333, 1.0, 0.4344], ["Ga", 0.6667, 0.1667, 0.4344], ["Ga", 0.8333, 0.5, 0.4344], ["Ga", 0.0, 0.8333, 0.4344], ["Ga", 1.0, 0.3333, 0.4344], ["N", 0.0, 0.5, 0.4207], ["N", 0.1667, 0.8333, 0.4207], ["N", 0.0, 0.0, 0.4207], ["N", 0.1667, 0.3333, 0.4207], ["N", 0.3333, 0.6667, 0.4207], ["N", 0.3333, 0.1667, 0.4207], ["N", 0.5, 0.5, 0.4207], ["N", 0.6667, 0.8333, 0.4207], ["N", 0.5, 0.0, 0.4207], ["N", 0.6667, 0.3333, 0.4207], ["N", 0.8333, 0.6667, 0.4207], ["N", 0.8333, 0.1667, 0.4207], ["Ga", 0.0, 0.5, 0.3787], ["Ga", 0.1667, 0.8333, 0.3787], ["Ga", 0.0, 0.0, 0.3787], ["Ga", 0.1667, 0.3333, 0.3787], ["Ga", 0.3333, 0.6667, 0.3787], ["Ga", 0.3333, 0.1667, 0.3787], ["Ga", 0.5, 0.5, 0.3787], ["Ga", 0.6667, 0.8333, 0.3787], ["Ga", 0.5, 0.0, 0.3787], ["Ga", 0.6667, 0.3333, 0.3787], ["Ga", 0.8333, 0.6667, 0.3787], ["Ga", 0.8333, 0.1667, 0.3787], ["N", 0.1667, 0.6667, 0.365], ["N", 0.3333, 1.0, 0.365], ["N", 0.1667, 0.1667, 0.365], ["N", 0.3333, 0.5, 0.365], ["N", 0.5, 0.8333, 0.365], ["N", 0.5, 0.3333, 0.365], ["N", 0.6667, 0.6667, 0.365], ["N", 0.8333, 1.0, 0.365], ["N", 0.6667, 0.1667, 0.365], ["N", 0.8333, 0.5, 0.365], ["N", 0.0, 0.8333, 0.365], ["N", 1.0, 0.3333, 0.365], ["H", 0.3333, 1.0, 0.3431], ["H", 0.1667, 0.1667, 0.3431], ["H", 0.3333, 0.5, 0.3431], ["H", 0.5, 0.8333, 0.3431], ["H", 0.6667, 0.6667, 0.3431], ["H", 0.6667, 0.1667, 0.3431], ["H", 0.8333, 0.5, 0.3431], ["H", 0.0, 0.8333, 0.3431], ["H", 1.0, 0.3333, 0.3431], ["Ga", 0.0025, 0.5054, 0.9997], ["Ga", 0.17, 0.8379, 0.9984], ["Ga", 0.0008, 0.0038, 0.9991], ["Ga", 0.1684, 0.3418, 0.0014], ["Ga", 0.335, 0.6717, 0.9978], ["Ga", 0.3367, 0.1722, 0.002], ["Ga", 0.5028, 0.5039, 0.0014], ["Ga", 0.6673, 0.8348, 0.002], ["Ga", 0.5023, 0.0026, 0.9984], ["Ga", 0.6684, 0.3354, 0.0008], ["Ga", 0.836, 0.6694, 0.0015], ["Ga", 0.8343, 0.1724, 0.0002], ["N", 0.1688, 0.6713, 0.0133], ["N", 0.3362, 0.0042, 0.0128], ["N", 0.1676, 0.1713, 0.0137], ["N", 0.3373, 0.5067, 0.0135], ["N", 0.5002, 0.8357, 0.0136], ["N", 0.5032, 0.3377, 0.0147], ["N", 0.6691, 0.6691, 0.0149], ["N", 0.8358, 0.0047, 0.0133], ["N", 0.6657, 0.1682, 0.014], ["N", 0.835, 0.5021, 0.014], ["N", 0.0037, 0.8391, 0.0131], ["N", 0.0009, 0.3383, 0.0139], ["Ga", 0.1672, 0.6673, 0.055], ["Ga", 0.3339, 0.9998, 0.0551], ["Ga", 0.1663, 0.1671, 0.0556], ["Ga", 0.3341, 0.5018, 0.0555], ["Ga", 0.4991, 0.8333, 0.0553], ["Ga", 0.5009, 0.3341, 0.0562], ["Ga", 0.667, 0.6669, 0.0563], ["Ga", 0.8342, 0.001, 0.0554], ["Ga", 0.6659, 0.1662, 0.0555], ["Ga", 0.8338, 0.5, 0.0557], ["Ga", 0.0013, 0.8346, 0.0552], ["Ga", 0.9998, 0.3341, 0.0557], ["N", 0.0, 0.5, 0.0694], ["N", 0.1667, 0.8333, 0.0694], ["N", 0.0, 0.0, 0.0694], ["N", 0.1667, 0.3333, 0.0694], ["N", 0.3333, 0.6667, 0.0694], ["N", 0.3333, 0.1667, 0.0694], ["N", 0.5, 0.5, 0.0694], ["N", 0.6667, 0.8333, 0.0694], ["N", 0.5, 0.0, 0.0694], ["N", 0.6667, 0.3333, 0.0694], ["N", 0.8333, 0.6667, 0.0694], ["N", 0.8333, 0.1667, 0.0694], ["Ga", 0.0, 0.5, 0.1113], ["Ga", 0.1667, 0.8333, 0.1113], ["Ga", 0.0, 0.0, 0.1113], ["Ga", 0.1667, 0.3333, 0.1113], ["Ga", 0.3333, 0.6667, 0.1113], ["Ga", 0.3333, 0.1667, 0.1113], ["Ga", 0.5, 0.5, 0.1113], ["Ga", 0.6667, 0.8333, 0.1113], ["Ga", 0.5, 0.0, 0.1113], ["Ga", 0.6667, 0.3333, 0.1113], ["Ga", 0.8333, 0.6667, 0.1113], ["Ga", 0.8333, 0.1667, 0.1113], ["N", 0.1667, 0.6667, 0.1251], ["N", 0.3333, 1.0, 0.1251], ["N", 0.1667, 0.1667, 0.1251], ["N", 0.3333, 0.5, 0.1251], ["N", 0.5, 0.8333, 0.1251], ["N", 0.5, 0.3333, 0.1251], ["N", 0.6667, 0.6667, 0.1251], ["N", 0.8333, 1.0, 0.1251], ["N", 0.6667, 0.1667, 0.1251], ["N", 0.8333, 0.5, 0.1251], ["N", 0.0, 0.8333, 0.1251], ["N", 1.0, 0.3333, 0.1251], ["Ga", 0.1667, 0.6667, 0.167], ["Ga", 0.3333, 1.0, 0.167], ["Ga", 0.1667, 0.1667, 0.167], ["Ga", 0.3333, 0.5, 0.167], ["Ga", 0.5, 0.8333, 0.167], ["Ga", 0.5, 0.3333, 0.167], ["Ga", 0.6667, 0.6667, 0.167], ["Ga", 0.8333, 1.0, 0.167], ["Ga", 0.6667, 0.1667, 0.167], ["Ga", 0.8333, 0.5, 0.167], ["Ga", 0.0, 0.8333, 0.167], ["Ga", 1.0, 0.3333, 0.167], ["N", 0.0, 0.5, 0.1807], ["N", 0.1667, 0.8333, 0.1807], ["N", 0.0, 0.0, 0.1807], ["N", 0.1667, 0.3333, 0.1807], ["N", 0.3333, 0.6667, 0.1807], ["N", 0.3333, 0.1667, 0.1807], ["N", 0.5, 0.5, 0.1807], ["N", 0.6667, 0.8333, 0.1807], ["N", 0.5, 0.0, 0.1807], ["N", 0.6667, 0.3333, 0.1807], ["N", 0.8333, 0.6667, 0.1807], ["N", 0.8333, 0.1667, 0.1807], ["Ga", 0.0, 0.5, 0.2227], ["Ga", 0.1667, 0.8333, 0.2227], ["Ga", 0.0, 0.0, 0.2227], ["Ga", 0.1667, 0.3333, 0.2227], ["Ga", 0.3333, 0.6667, 0.2227], ["Ga", 0.3333, 0.1667, 0.2227], ["Ga", 0.5, 0.5, 0.2227], ["Ga", 0.6667, 0.8333, 0.2227], ["Ga", 0.5, 0.0, 0.2227], ["Ga", 0.6667, 0.3333, 0.2227], ["Ga", 0.8333, 0.6667, 0.2227], ["Ga", 0.8333, 0.1667, 0.2227], ["N", 0.1667, 0.6667, 0.2364], ["N", 0.3333, 1.0, 0.2364], ["N", 0.1667, 0.1667, 0.2364], ["N", 0.3333, 0.5, 0.2364], ["N", 0.5, 0.8333, 0.2364], ["N", 0.5, 0.3333, 0.2364], ["N", 0.6667, 0.6667, 0.2364], ["N", 0.8333, 1.0, 0.2364], ["N", 0.6667, 0.1667, 0.2364], ["N", 0.8333, 0.5, 0.2364], ["N", 0.0, 0.8333, 0.2364], ["N", 1.0, 0.3333, 0.2364], ["H", 0.3333, 1.0, 0.2583], ["H", 0.1667, 0.1667, 0.2583], ["H", 0.3333, 0.5, 0.2583], ["H", 0.5, 0.8333, 0.2583], ["H", 0.6667, 0.6667, 0.2583], ["H", 0.6667, 0.1667, 0.2583], ["H", 0.8333, 0.5, 0.2583], ["H", 0.0, 0.8333, 0.2583], ["H", 1.0, 0.3333, 0.2583], ["O", 0.0323, 0.0432, 0.9597], ["In", 0.4392, 0.1346, 0.8206], ["In", 0.3305, 0.9909, 0.669], ["O", 0.1733, 0.8418, 0.959], ["O", 0.327, 0.6581, 0.6409], ["O", 0.526, 0.875, 0.9081], ["O", 0.3922, 0.6529, 0.8547], ["O", 0.8455, 0.5157, 0.9084], ["O", 0.1891, 0.0488, 0.862], ["O", 0.4928, 0.3296, 0.7352], ["O", 0.3236, 0.6686, 0.9586], ["O", 0.8247, 0.1706, 0.6411], ["In", 0.1635, 0.3127, 0.7236], ["O", 0.0178, 0.1637, 0.6917], ["In", 0.8109, 0.0666, 0.722], ["O", 0.4323, 0.0934, 0.7684], ["O", 0.4666, 0.843, 0.8012], ["In", 0.6767, 0.4753, 0.7566], ["O", 0.6722, 0.6781, 0.9118], ["In", 0.6539, 0.6403, 0.6636], ["Al", 0.4212, 0.6855, 0.8186], ["O", 0.2838, 0.7501, 0.749], ["O", 0.6391, 0.2111, 0.8041], ["In", 0.073, 0.9673, 0.7304], ["O", 0.9276, 0.1031, 0.8491], ["In", 0.9955, 0.6933, 0.9356], ["O", 0.675, 0.8198, 0.9626], ["Al", 0.9879, 0.0104, 0.9211], ["In", 0.6635, 0.1772, 0.6664], ["In", 0.2985, 0.8741, 0.7851], ["O", 0.4924, 0.4939, 0.6385], ["In", 0.3313, 0.484, 0.663], ["In", 0.1736, 0.4995, 0.933], ["O", 0.1092, 0.4664, 0.8505], ["O", 0.6519, 0.0246, 0.756], ["Al", 0.6067, 0.8754, 0.7778], ["In", 0.5742, 0.4876, 0.8247], ["O", 0.9973, 0.9564, 0.6409], ["O", 0.478, 0.4142, 0.7823], ["O", 0.8209, 0.3676, 0.8539], ["O", 0.4917, 0.1718, 0.6876], ["In", 0.1526, 0.1399, 0.6635], ["O", 0.8158, 0.6773, 0.756], ["O", 0.994, 0.4929, 0.6422], ["O", 0.1222, 0.9497, 0.6874], ["O", 0.3194, 0.5128, 0.9017], ["O", 0.4968, 0.662, 0.6885], ["O", 0.9039, 0.9821, 0.7478], ["Al", 0.2599, 0.4806, 0.8658], ["O", 0.0466, 0.199, 0.7946], ["O", 0.6904, 0.5536, 0.8618], ["O", 0.3198, 0.4858, 0.7432], ["Al", 0.2124, 0.9022, 0.8618], ["O", 0.2135, 0.1693, 0.7429], ["O", 0.7538, 0.9541, 0.8014], ["In", 0.8405, 0.7429, 0.8777], ["Al", 0.7562, 0.9664, 0.8399], ["O", 0.3463, 0.2181, 0.9625], ["O", 0.1557, 0.3149, 0.6397], ["In", 0.8233, 0.3414, 0.9365], ["O", 0.6621, 0.8108, 0.6412], ["O", 0.9853, 0.3666, 0.9064], ["O", 0.1598, 0.821, 0.6409], ["In", 0.3866, 0.6828, 0.7239], ["O", 0.9538, 0.27, 0.7344], ["Al", 0.5415, 0.0143, 0.885], ["O", 0.5511, 0.6479, 0.8076], ["Al", 0.79, 0.3678, 0.8156], ["O", 0.6509, 0.0284, 0.8564], ["O", 0.704, 0.3578, 0.6413], ["O", 0.8292, 0.6749, 0.962], ["O", 0.3295, 0.3195, 0.6881], ["O", 0.5368, 0.5091, 0.9615], ["O", 0.8178, 0.1779, 0.9612], ["Al", 0.4339, 0.5504, 0.7742], ["O", 0.9955, 0.5065, 0.96], ["O", 0.9985, 0.5472, 0.732], ["In", 0.334, 0.8387, 0.9329], ["Al", 0.9232, 0.0244, 0.7851], ["In", 0.3219, 0.2343, 0.8832], ["Al", 0.4938, 0.3274, 0.6977], ["In", 0.5185, 0.8407, 0.6646], ["O", 0.8389, 0.3572, 0.6895], ["O", 0.5386, 0.7233, 0.7563], ["O", 0.4988, 0.9989, 0.6411], ["O", 0.4978, 0.2869, 0.8516], ["O", 0.2936, 0.1692, 0.8005], ["O", 0.3592, 0.9594, 0.8874], ["In", 0.091, 0.4044, 0.8052], ["In", 0.8631, 0.1966, 0.8789], ["O", 0.7146, 0.8161, 0.8598], ["O", 0.3091, 0.1306, 0.6403], ["O", 0.1566, 0.163, 0.914], ["O", 0.9106, 0.373, 0.7925], ["O", 0.6717, 0.1804, 0.9024], ["In", 0.99, 0.3156, 0.6658], ["Al", 0.3674, 0.2277, 0.7645], ["O", 0.0951, 0.6755, 0.7921], ["O", 0.6642, 0.0122, 0.6909], ["O", 0.1748, 0.3456, 0.9615], ["O", 0.1532, 0.6682, 0.9116], ["Al", 0.5106, 0.346, 0.9473], ["Al", 0.1876, 0.2026, 0.9501], ["In", 0.1545, 0.6504, 0.6695], ["O", 0.3379, 0.8148, 0.6886], ["O", 0.972, 0.6612, 0.6807], ["Al", 0.8819, 0.3767, 0.7283], ["O", 0.652, 0.3323, 0.9609], ["O", 0.2655, 0.3351, 0.8527], ["O", 0.8365, 0.6668, 0.6409], ["Al", 0.0072, 0.812, 0.6586], ["O", 0.984, 0.9288, 0.8055], ["O", 0.171, 0.4796, 0.6894], ["Al", 0.8248, 0.4956, 0.6667], ["In", 0.1271, 0.1324, 0.8284], ["In", 0.9366, 0.7305, 0.7923], ["O", 0.8515, 0.0392, 0.9112], ["In", 0.0079, 0.5455, 0.8757], ["Al", 0.6178, 0.1579, 0.7668], ["O", 0.7558, 0.5043, 0.8045], ["O", 0.5045, 0.9857, 0.9591], ["O", 0.6635, 0.4818, 0.6869], ["O", 0.4943, 0.3249, 0.9105], ["O", 0.2965, 0.5415, 0.7984], ["Al", 0.6787, 0.6726, 0.9483], ["In", 0.5337, 0.7046, 0.8882], ["Al", 0.1031, 0.6791, 0.7531], ["In", 0.6856, 0.991, 0.9396], ["O", 0.7213, 0.3097, 0.7466], ["In", 0.6659, 0.3738, 0.882], ["O", 0.0407, 0.7458, 0.8627], ["O", 0.1128, 0.8472, 0.7562], ["O", 0.9711, 0.8499, 0.912], ["O", 0.3028, 0.9259, 0.8289]]}, "definitions": "The barrier for holes is the channel's valence edge less the insulator's, and that for electrons is the insulator's conduction edge less the channel's. By our own rule, the glass's valence edge passes over one filled level for every 20 anions, which in oxides usually puts it 0.2 to 0.7 eV under the highest, and with nitrogen can put it further. Its conduction edge passes over up to as many empty levels that are spread over fewer than ten atoms.", "run_times": ["r²SCAN and HSE06 on the channel's crystal (4 atoms): 11 s on 16 vCPUs (Intel Xeon).", "melt, quench and vibrations of the glass with PET-MAD, 6 runs (120 atoms): 2,015 to 5,563 s each on 4 vCPUs (AMD EPYC).", "r²SCAN relaxation of the glass in the DFT code, 6 runs (120 atoms): 135 to 402 s each on 16 vCPUs (Intel Xeon).", "levels of the glass in the DFT code, once with HSE06 and twice with dielectric-dependent PBE0, 6 runs (120 atoms): 400 to 632 s each on 16 vCPUs (Intel Xeon).", "melt and quench of the insulator on the channel with PET-MAD, 10 runs (302 atoms): 809 to 1,799 s each on 16 vCPUs (AMD EPYC, Intel Xeon).", "r²SCAN relaxation of the stack in the DFT code, 10 runs (392 atoms): 377 to 898 s each on 16 vCPUs (Intel Xeon)."]}